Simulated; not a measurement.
{"molecule": "CrI3", "what": "The cross section and rate for the ionisation of chromium triiodide by electrons, with its polarisability, in the gas", "formula": "CrI3", "about": "Each species is calculated as one molecule in vacuum, in its lowest form found. Molecules are chosen to fill series, and some have never been made.", "series": ["The ions of MI3, in the gas", "The ions of CrX3, in the gas", "The ions of CrIₙ, in the gas"], "method": {"structure": "The lowest form found of the neutral, a quartet, from starts that the learned potential OrbMol-v2 proposed. It was relaxed in ωB97X-D3(BJ), in PySCF.", "cross_section": "The binary-encounter-Bethe (BEB) model of Kim and Rudd (Phys. Rev. A 50, 3954), a formula with no fitted constant, on the binding and kinetic energies of Hartree–Fock orbitals from PySCF 2.15.1. Those are in def2-TZVP. The level with the largest share (92%) of the orbital that ωB97X-D3(BJ)'s ion lacks is moved to ωB97M-V's vertical ionisation energy, as is any that lies above that, and the others keep Hartree–Fock's energies, which are often too deep. The rates depend strongly on those levels, so they're rougher than the peak. It's the total over all the ions that a collision gives, but leaves out excitation followed by autoionisation. Orbitals of like energies are listed together. Atoms beyond Ne have that basis uncontracted, and SBKJC core potentials, after Huo and Kim (Chem. Phys. Lett. 319, 576). Ionisation from those cores is left out.", "on_G₀W₀'s_levels": "The same sum, on ωB97X-D3(BJ)'s orbitals in that basis, with their binding energies from PySCF's G₀W₀ (density-fitted, by analytic continuation), and with no level moved. Each estimates a band of the photoelectron spectrum, without spin–orbit coupling, though beyond about 20 eV a real band often breaks up into satellites. Levels that DFT puts deeper than 40 eV only keep DFT's energies, and are marked so. A level's make-up is Löwdin's, in the free atoms' orbitals. Each spin has levels of its own, which only roughly stand for the ion's multiplets.", "dipole_and_polarisability": "ωB97M-V without its VV10 term, in PySCF, with all electrons in x2c-TZVPPall and diffuse functions. The polarisability is the electronic part alone, from the dipole in small static fields."}, "checks_against_measurements": ["On 1 measured peak cross section of a transition metal's compound, BEB on Hartree–Fock's levels is off by 0.30 Å² (2.0%), but that is too few to judge. BEB on G₀W₀'s levels is off by 9.7%.", "The rates, and the cross sections away from the peak, aren't checked.", "On 23 measured first photoelectron bands of transition metals' compounds (mostly closed shells), G₀W₀ is off by a mean of 0.25 eV (2.6%) and at most 0.7 eV, which passes the limit of 5% that was set beforehand. Their deeper levels aren't checked.", "On 16 measured polarisabilities (of hydrides, halides, three metallocenes and OsO4), ωB97M-V is off by a mean of 0.31 Å³ (3.6%), which passes the limit of 6% that was set beforehand, as do its trends. It had no case like this one, so this counts as unchecked."], "doubts": ["Some of these results are doubtful; see the notes after them."], "vertical_ionisation_energy_eV": {"ωB97M-V": 8.95, "PBE0-D3(BJ)": 8.87, "r²SCAN-D4": 8.36, "B2GP-PLYP-D3(BJ)": 9.01, "CCSD(T)": 9.03}, "Hartree–Fock_orbitals_[binding_eV,kinetic_eV,electrons]": [[9.5, 13.7, 1, "moved to the ionisation energy"], [10.4, 13.9, 1], [10.4, 18.8, 2], [10.8, 13.7, 2], [11.1, 12.8, 4], [11.3, 14.5, 2], [12.0, 18.1, 2], [12.4, 19.7, 1], [12.7, 51.5, 2], [13.2, 14.6, 1], [17.2, 141.8, 1], [18.0, 149.0, 2], [24.3, 12.3, 3], [24.8, 11.1, 3], [57.7, 83.4, 1], [60.5, 83.6, 2], [68.6, 84.8, 2], [70.6, 84.9, 1], [95.7, 45.8, 1], [103.7, 46.1, 1]], "BEB_cross_section_Å²": {"10 eV": 0.141, "12 eV": 1.42, "15 eV": 4.98, "20 eV": 9.63, "30 eV": 14.7, "50 eV": 17.6, "70 eV": 17.5, "100 eV": 16.2, "200 eV": 12.1, "500 eV": 6.81, "1000 eV": 4.07}, "its_peak": {"eV": 57, "Å²": 17.8}, "BEB_rate_coefficient_for_Maxwellian_electrons_m³_per_s": {"kT = 2 eV": {"value": 7.8e-16, "with_the_methods'_highest_and_lowest_ionisation_energies": [7.7e-16, 8.7e-16]}, "kT = 3 eV": {"value": 6e-15, "with_the_methods'_highest_and_lowest_ionisation_energies": [5.9e-15, 6.3e-15]}, "kT = 5 eV": {"value": 3.5e-14, "with_the_methods'_highest_and_lowest_ionisation_energies": [3.5e-14, 3.6e-14]}, "kT = 10 eV": {"value": 1.6e-13, "with_the_methods'_highest_and_lowest_ionisation_energies": [1.5e-13, 1.6e-13]}}, "on_G₀W₀'s_levels": {"G₀W₀_levels_[binding_eV,kinetic_eV,electrons,make-up]": [[9.4, 14.0, 1, "100% I 5p"], [9.4, 39.1, 2, "90% I 5p"], [9.7, 14.1, 1, "100% I 5p"], [10.2, 15.6, 2, "92% I 5p"], [10.5, 13.2, 4, "98% I 5p"], [10.5, 83.2, 1, "48% Cr 3d, 37% I 5p"], [10.7, 15.3, 2, "92% I 5p"], [11.1, 25.6, 2, "85% I 5p"], [11.5, 59.2, 2, "52% I 5p, 45% Cr 3d"], [11.6, 123.7, 2, "87% Cr 3d"], [12.1, 15.6, 1, "83% I 5p"], [12.1, 73.5, 1, "46% Cr 3d, 44% I 5p"], [21.0, 12.1, 4, "96% I 5s"], [21.3, 10.8, 2, "82% I 5s"], [51.7, 82.9, 1, "100% Cr 3p", "DFT's"], [53.7, 82.9, 2, "99% Cr 3p", "DFT's"], [57.4, 84.1, 3, "99% Cr 3p", "DFT's"], [83.3, 45.4, 1, "99% Cr 3s", "DFT's"], [87.3, 45.8, 1, "99% Cr 3s", "DFT's"]], "BEB_cross_section_Å²": {"10 eV": 0.175, "12 eV": 2.17, "15 eV": 6.1, "20 eV": 10.9, "30 eV": 16.5, "50 eV": 19.6, "70 eV": 19.5, "100 eV": 18.1, "200 eV": 13.6, "500 eV": 7.7, "1000 eV": 4.61}, "its_peak": {"eV": 58, "Å²": 19.7}, "BEB_rate_coefficient_for_Maxwellian_electrons_m³_per_s": {"kT = 2 eV": 1e-15, "kT = 3 eV": 7.4e-15, "kT = 5 eV": 4.1e-14, "kT = 10 eV": 1.8e-13}, "agreement": "Its first level, at 9.37 eV, is 1% above ωB97M-V's vertical ionisation energy without its spin–orbit shift. Its peak is 11% above that on Hartree–Fock's levels, and its rate at kT = 3 eV is 24% above theirs."}, "in_ωB97M-V": {"dipole_moment_D": 0.02, "mean_polarisability_Å³": 23.3}, "atoms_in_ωB97X-D3(BJ)_Å": "Cr 0.000 0.000 0.000; I 0.554 -2.387 0.143; I -2.229 0.697 -0.755; I 1.665 1.685 0.644", "notes_on_the_results": {"doubts": ["The spin–orbit shift, which is only rough for a transition metal's ions, is 0.33 eV for the vertical ionisation energy.", "In the reference determinant of B2GP-PLYP-D3(BJ), CrI3 is a mixture of spins (⟨S²⟩ is 4.07, against 3.75 for a pure quartet), which makes B2GP-PLYP-D3(BJ) less sure.", "In ωB97M-V, CrI3⁺ at the neutral's structure is a mixture of spins (⟨S²⟩ is 3.56, against 2.00 for a pure triplet), and no energy is corrected for that.", "In r²SCAN-D4, CrI3⁺ at the neutral's structure slid away from the electronic state that it started in."]}, "run_times": ["ωB97X-D3(BJ) relaxations of a neutral species, with its vibrations, and its single points in four functionals and with spin–orbit coupling, and its ions at that structure, its Hartree–Fock orbitals and its dipole in small fields, in PySCF (4 atoms): 936 s on 8 vCPUs (AMD EPYC).", "ωB97X-D3(BJ) single points of a neutral and its cation, with the neutral's Hartree–Fock orbitals and G0W0 levels, in PySCF (4 atoms): 210 s on 8 vCPUs (AMD EPYC)."]}